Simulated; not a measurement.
{"formula": "HgP2", "space_group": "Pna2_1", "property": "point defect", "of": {"defect": "interstitial H"}, "method": {"name": "HSE06 supercell at one k-point, with the atoms held where r²SCAN left them after a search in PBEsol, and corrected for its size", "program": "VASP 6.6.1, with our DFT code for the band gap and the permittivities, and pydefect 0.10.1 for the correction", "known_error": "This sort of defect wasn't checked systematically, but donors' levels deeper than 0.1 eV were 0.3 eV from measured ones on average, and anion vacancies' 0.5 eV."}, "notes": ["Charges from +1 to −1 were calculated, in a supercell of 48 atoms whose images lie 10.9 Å apart. There, at one mean-value k-point, away from Γ, VASP relaxed 14 defect structures with PBEsol, and then, with r²SCAN, the best at each charge that the defect held. A relaxation stops, often at its first step in the second functional, once it is predicted to gain under 4 meV more in the first or 8 meV in the second, and that gain is counted. One that runs out of steps may have up to 50 meV left. The size correction (after Kumagai and Oba) uses a static permittivity of 14.2 to 16.3 by axis.", "Only its likeliest places were calculated, so a lower one may have been missed. Only the nearest neighbours are listed, so longer bonds may be left out.", "The remaining notes are on the crystal's structure and ground state.", "The gap in r²SCAN is typically 20 to 30% too narrow, by our tests."], "structure": {"cell": {"a": 9.863, "b": 5.447, "c": 5.154}, "sites": [["Hg", "4a", 0.1582, 0.1092, 0], ["P", "4a", 0.0082, 0.7289, 0.1547], ["P", "4a", 0.1195, 0.437, 0.3492]], "relaxed_in": "r²SCAN", "starting_structure": "a calculated one from the Open Quantum Materials Database"}, "values": {"host_band_gap_eV": 1.92, "stable_charges": [1, -1], "transition_levels": [{"charges": "+1/-1", "above_valence_band_eV": 1.32, "below_conduction_band_eV": 0.6}]}, "ground_state": {"method": "r²SCAN", "program": "our DFT code", "energy_above_hull_meV_per_atom": 0, "magnetic_order": "none"}, "notes_on_the_results": {"notes": ["VASP then ran HSE06 on three of the defect's structures and on the perfect cell, with the atoms held. Those are the states that were stable in r²SCAN or might become so, and the hybrid hasn't tested any other charge. The valence-band top is the perfect cell's highest level, moved by r²SCAN's step from its k-point to the true top, and the gap of 1.9 eV is HSE06's by our DFT code. These values leave out spin–orbit coupling, which widens the ground state's gap by 0.02 eV.", "As the Fermi level rises through the gap, the defect's charge goes from +1 to −1. (+1/−1) lies 1.32 eV above the valence-band top and 0.60 eV below the conduction-band bottom. It takes more than one electron at once (negative U), and there the charge 0 lies 0.58 eV higher by a hydrogen-like estimate.", "Counting from the valence-band top, the study from r²SCAN's energies, in the same gap, has (+1/−1) at 1.26 eV.", "At a charge of +1, it has 1 P at 1.40 Å. At a charge of −1, it has 1 P at 1.42 Å, and one P atom has moved 0.8 Å towards it."]}, "run_times": {"this_property": ["Our DFT code, r²SCAN single point (12 atoms, 36 k-points): 10 s on 4 vCPUs (AMD EPYC).", "Our DFT code, HSE06 single point with band energies (12 atoms, 64 k-points, bands at 4 k-points): 1.9 min on 16 vCPUs (AMD EPYC).", "Our DFT code, r²SCAN single point with band energies (12 atoms, 64 k-points, bands at 4 k-points): 13 s on 4 vCPUs (AMD EPYC).", "Our DFT code, r²SCAN DFPT Γ-point phonons, permittivity and Born charges with their ground state (12 atoms, 72 k-points, 196-point k-mesh for the density and further k-points of its own for the field's response): 87 s on 16 vCPUs (AMD EPYC).", "pydefect, finite-size charge corrections, 16 runs: 2 to 4 s each on 4 vCPUs (AMD EPYC), summing to 46 s.", "Its runs, timed or not, include those on the perfect crystal, and the semilocal search for the defect's structures."]}}